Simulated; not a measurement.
{"formula": "Fe3VSb2(PO4)6", "space_group": "P1", "property": "refractive index and optical absorption", "method": {"name": "r²SCAN+U by independent particles, moved to HSE06's gap, without excitons, local fields, phonons or spin–orbit coupling", "program": "dft", "known_error": "We have no test on magnets, and in our tests on 54 other crystals with direct gaps over 1.2 eV, it missed the refractive index measured below the gap by 3% on average."}, "notes": ["In a magnet one shift for all transitions is crude, and those within an ion's own shell, which colour many such crystals, are missing. If p, d or f levels of Sb form a band edge, spin–orbit coupling mixes them, which can brighten a weak or forbidden transition, though not one that parity forbids.", "HSE06 can hold up moments and open a false gap in a compound that is really a metal, as many with one d electron or a mixed valence are.", "The onsets share the error of HSE06's gap. In our tests on 44 magnetic insulators of 3d metals, HSE06 missed the measured gap, mostly an edge of absorption, by 0.7 eV on average, and was usually too wide.", "Coordinates of k are in the reciprocal axes of the conventional cell.", "The remaining notes are on the crystal's structure and ground state.", "In our tests on oxides, the gap in r²SCAN with a U missed measured ones by 0.5 eV on average, and was about as often too wide as too narrow.", "r²SCAN+U can choose the wrong magnetic order, or give one to a crystal that really has none.", "With a U, an order of the d orbitals can distort a crystal far more than it really does."], "caution": "The crystal's structure or ground state is in some doubt; see the notes after the results.", "structure": {"cell": {"a": 8.583, "b": 8.584, "c": 8.904, "alpha": 118.64, "beta": 90.01, "gamma": 119.92}, "sites": [["Fe", "1a", 0, 0, 0], ["Fe", "1a", 0.1973, 0.3945, 0.5919], ["Fe", "1a", 0.4995, 0.0005, 0.4991], ["V", "1a", 0.6976, 0.3959, 0.0941], ["Sb", "1a", 0.3618, 0.7253, 0.0853], ["Sb", "1a", 0.8626, 0.7263, 0.5877], ["P", "1a", 0.0946, 0.8971, 0.2809], ["P", "1a", 0.3005, 0.8934, 0.7777], ["P", "1a", 0.3825, 0.4769, 0.2777], ["P", "1a", 0.5939, 0.4781, 0.7793], ["P", "1a", 0.8011, 0.1836, 0.2773], ["P", "1a", 0.884, 0.1864, 0.7798], ["O", "1a", 0.0688, 0.8929, 0.1089], ["O", "1a", 0.0711, 0.3363, 0.7692], ["O", "1a", 0.1111, 0.8875, 0.7842], ["O", "1a", 0.1515, 0.1054, 0.4522], ["O", "1a", 0.2139, 0.2849, 0.1076], ["O", "1a", 0.2605, 0.6938, 0.7659], ["O", "1a", 0.2673, 0.873, 0.2842], ["O", "1a", 0.3248, 0.885, 0.6048], ["O", "1a", 0.349, 0.4965, 0.4503], ["O", "1a", 0.4121, 0.6781, 0.2823], ["O", "1a", 0.433, 0.5051, 0.7712], ["O", "1a", 0.4576, 0.0946, 0.9476], ["O", "1a", 0.5602, 0.2815, 0.6063], ["O", "1a", 0.5638, 0.4877, 0.2648], ["O", "1a", 0.6049, 0.0175, 0.2832], ["O", "1a", 0.6434, 0.4917, 0.9499], ["O", "1a", 0.7201, 0.0483, 0.6077], ["O", "1a", 0.7754, 0.6735, 0.7852], ["O", "1a", 0.7794, 0.344, 0.2677], ["O", "1a", 0.8206, 0.0366, 0.105], ["O", "1a", 0.8518, 0.3105, 0.9515], ["O", "1a", 0.8973, 0.0097, 0.785], ["O", "1a", 0.926, 0.7067, 0.2723], ["O", "1a", 0.9541, 0.2983, 0.4477]], "relaxed_in": "r²SCAN+U (U = 2.5 eV on Fe and 1 eV on V)", "starting_structure": "a calculated one from the Materials Project"}, "values": {"refractive_index_at_long_wavelengths": 1.82, "electronic_permittivity": 3.3, "refractive_index_at_589_nm": 1.88, "refractive_index_at_589_nm_by_polarisation": {"at 57° from a": 1.84, "at 27° from b": 1.85, "perpendicular to the ab plane": 1.94}, "birefringence_at_long_wavelengths": 0.061, "birefringence_at_589_nm": 0.091, "abbe_number": null, "onset_of_direct_absorption_at_1_per_μm_eV": 2.53, "onset_above_band_gap_eV": 0.06, "onset_of_direct_absorption_at_10_per_μm_eV": 4.32, "direct_absorption_at_589_nm_per_μm": 0, "efficiency_of_an_ideal_solar_cell_0.5_μm_thick_by_direct_absorption_percent": 6.6}, "ground_state": {"method": "r²SCAN+U", "program": "dft", "energy_above_hull_meV_per_atom": 41, "magnetic_order": "ferrimagnetic"}, "notes_on_the_results": {"notes": ["Every transition is moved up by 1.23 eV, which makes the least direct gap 2.50 eV, as in HSE06. The band gap in HSE06 is 2.47 eV, and without a phonon or the flip of a spin nothing is absorbed between the two.", "The transition across r²SCAN+U's least direct gap, at the zone-boundary point k = (0, 0, 0.5), is forbidden or nearly so: its Kane energy 2|p|²/m is under 0.01 eV. No transition at that point up to 3.0 eV higher has a mean Kane energy of 1 eV.", "The polarisations' onsets lie close together: their spread, from where one reaches 1 per μm to where all do, is 0.06 eV.", "Up to 10 eV, the mean ε₂, smoothed by 0.1 eV, has peaks of 0.48 at 2.6 eV, 3.0 at 5.9 eV, 2.2 at 7.5 eV and 2.5 at 8.8 eV.", "The mean index rises by 0.2188 from 656 to 486 nm, for an Abbe number of 4.0, which doesn't count, since the crystal absorbs at or near those wavelengths.", "Sunlight (AM1.5G) offers 6.6 mA/cm² above the band gap of 2.47 eV, of which a film 500 nm thick on a mirror, with no reflection at its front, absorbs 3.3. With only the radiative loss of a perfect absorber with that gap, a film's efficiency would be 6.6%.", "The remaining notes are on the crystal's structure and ground state.", "The crystal's structure is within 0.1 Å of space group R3.", "The crystal's relaxation began in space group R3 with 36 atoms in the primitive cell, and didn't keep that symmetry."]}, "run_times": {"this_property": ["HSE06 single point with band energies (36 atoms, 3×3×3 k-mesh, bands at 8 k-points, spin-polarised): 4.2 min on 32 vCPUs (AMD EPYC).", "r²SCAN+U single point with independent-particle optics (36 atoms, 108 k-points, 258 bands, k·p interpolation between the k-points, spin-polarised): 6.5 min on 16 vCPUs (AMD EPYC).", "r²SCAN+U single point with independent-particle optics (36 atoms, 108 k-points, 1 k-point for the optics, 66 empty bands, spin-polarised): 6.6 min on 16 vCPUs (AMD EPYC).", "Together these used 5.7 vCPU-hours."]}}